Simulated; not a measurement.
{"property": "hyperfine couplings of a paramagnetic defect, as ESR and ENDOR would see them", "host": "4H-SiC", "formula": "SiC", "defect": "Ga on a site of Si next to O on a site of C", "symbol": "Ga_Si–O_C", "charge": 0, "spin_S": "1/2", "lies_on": "the hexagonal site of Si and the quasi-cubic site of C", "method": "Every coupling is calculated by DFT, and not measured, in the plane-wave PAW program VASP 6.6.1 (a patched build), with the tensors as in Szász, Hornos, Marsman and Gali (Phys. Rev. B 88, 075202). Each is under its method's name: the screened hybrid HSE06; DD-PBE0, an unscreened hybrid with a share of 1/ε∞ = 0.151 of exact exchange (with ε∞ from r²SCAN in our DFT code); the meta-GGA r²SCAN; or the GGA PBEsol. With less exact exchange a trapped carrier tends to spread further. The cell has 160 sites, on r²SCAN's lattice from our DFT code, with the Γ point alone, a cutoff of 405 eV and the PAW files C, Ga_d_GW, O and Si_GW. The starting structure and the spin came from an earlier search over sites, shapes and spins, in r²SCAN and HSE06 in our DFT code. HSE06 relaxed it at that spin, aiming at forces under 0.05 eV/Å. Each method was then made self-consistent at that one structure and spin, from HSE06's orbitals. To show the one k-point's error, which is probably smaller in the hybrids, PBEsol was also run on a 2×2×2 Monkhorst–Pack mesh. The contact term includes VASP's perturbative term for the core's polarisation at C and O, which VASP finds with a GGA's potential in every method. It leaves out the frozen core's polarisation at Ga and Si. The calculation is scalar-relativistic, with no spin–orbit coupling, and so has no g shift and no orbital term. It has no vibrations either. Nuclear spins, moments and abundances are from EasySpin's table, after Stone (IAEA INDC(NDS)-0658 and 0650).", "lab_check": "For nuclei other than transition-metal guests' own, the method passed its check against 73 measured couplings of 45 centres: HSE06's median error in a coupling's size was 7%, with 65 within 30%. DD-PBE0's was 7%, r²SCAN's 10% and PBEsol's 19%. HSE06's median error in 16 measured quadrupole couplings' sizes was 8%, and 58 of 71 centres had the point group of their source's model. Signs weren't checked, and many of the measured values were read from abstracts or from others' tables. Another 8 measured centres have no finished calculation.", "known_error": "In tests in HSE06 on a few centres, the largest coupling of the atom with the most spin changed by up to 7% in a cell twice as large (5 centres, in SiC, AlN, Si₃N₄ and HfO₂), by up to 3% with a higher cutoff and finer grids (9 centres), and by under 1% when relaxed further (10). In the first two of those tests, weaker couplings changed by up to 11% and 6%. All of those were at the Γ point. For five more centres in smaller cells of InGaZnO₄, In₂O₃ and ZnO, three of them at a mean-value point, the higher cutoff and finer grids changed none by over 4%. In narrower gaps the spin reaches further, and the errors are larger: for Se⁺ in Si, in PBEsol, 512 sites on a mesh changed the nearest Si's coupling by about 20%, and a weaker one by over a factor of two. Each PAW file was tested on a few small radicals or free ions, against all-electron X2C in PySCF in the same functional, with the coupling's operator by our own code. Each isotope below has VASP's error in a for the worst test with s-like spin, and for the worst with pure p or d spin, whose a comes from polarisation alone, where there was such a test. Those errors are percentages of the all-electron HSE06 value, and a positive one lies on the side away from zero. With p or d spin, much of r²SCAN's and PBEsol's difference from HSE06 in a is this error in the core's treatment, so b and the atoms' spins compare the functionals more fairly. The field gradients weren't tested in that way. Quadrupole couplings of B, Zn, Ga, Ge and In may be somewhat off. Searching 61 defects again, with three times the random moves, found a lower state at 7 of their 183 stable charges (4%).", "definitions": "Couplings are for H = S·A·I, with the state's whole spin S, and include the sign of the isotope's magnetic moment. The isotropic part a is the contact term. The axial part b is half of the dipolar principal value of largest size, so an axial tensor has a + 2b along its axis and a − b across it. At g = 2, 28.0 MHz splits a line by 1 mT. Vzz is the electric field gradient's principal value of largest size, and η is |Vxx − Vyy|/|Vzz|. In the methods other than HSE06, b and Vzz are from the principal values whose axes lie nearest to HSE06's. An atom's spin is the net spin, in electrons, of all the space that is nearer to it than to any other atom, so a vacancy's is shared among its neighbours. The parts by angular momentum are those within its PAW sphere, which misses much of a diffuse orbital and can take in some of a neighbour's. Places are in Å from the defect's middle. They and the axes are in the Cartesian frame of the primitive cell below. A small v is a vacancy.", "structure_in_HSE06": {"in_words": "One O lies 0.37 Å from a 4-fold site of C, with 2 Si at 1.76 Å and 1 Ga at 2.15 Å. One Ga lies on a 4-fold site of Si, with 3 C at 1.96 Å and 1 O at 2.15 Å. Those two atoms are 2.15 Å apart.", "atoms_as_element_x_y_z_spin": ["O -0.15 0.97 -0.44 0.10", "Ga 0.15 -0.97 0.44 0.04", "Si -1.46 1.82 0.37 0.03", "Si 0.09 0.92 -2.19 0.02", "C 1.78 -1.79 -0.26 0.01", "C -1.48 -1.80 -0.27 0.00", "C 0.16 -0.85 2.40 0.00", "Si 1.91 1.90 0.51 0.38"]}, "spin_on_all_atoms_by_element": {"HSE06": {"C": 0.2, "Ga": 0.04, "O": 0.1, "Si": 0.67}, "DD-PBE0": {"C": 0.21, "Ga": 0.04, "O": 0.1, "Si": 0.66}, "r²SCAN": {"C": 0.19, "Ga": 0.03, "O": 0.1, "Si": 0.68}, "PBEsol": {"C": 0.24, "Ga": 0.04, "O": 0.09, "Si": 0.63}, "PBEsol on the mesh": {"C": 0.24, "Ga": 0.04, "O": 0.09, "Si": 0.63}}, "isotopes": {"¹⁷O": {"I": "5/2", "γ/2π_MHz/T": -5.774, "Q_barn": -0.0256, "natural_abundance_percent": 0.038, "tests_on_radicals": {"with s-like spin": {"all_electron_a_in_HSE06_MHz": -275, "VASP's_error_percent": {"HSE06": 3, "r²SCAN": 15, "PBEsol": 6}}, "with pure p spin": {"all_electron_a_in_HSE06_MHz": -58.8, "VASP's_error_percent": {"HSE06": 5, "r²SCAN": 69, "PBEsol": 19}}, "VASP's_error_in_b_in_HSE06_percent": 2}}, "⁶⁹Ga": {"I": "3/2", "γ/2π_MHz/T": 10.248, "Q_barn": 0.171, "natural_abundance_percent": 60.108, "tests_on_radicals": {"with s-like spin": {"all_electron_a_in_HSE06_MHz": 1783, "VASP's_error_percent": {"HSE06": -1, "r²SCAN": -3, "PBEsol": 0}}, "with pure p spin": {"all_electron_a_in_HSE06_MHz": -310, "VASP's_error_percent": {"HSE06": 22, "r²SCAN": 31, "PBEsol": 5}}, "VASP's_error_in_b_in_HSE06_percent": -2}}, "²⁹Si": {"I": "1/2", "γ/2π_MHz/T": -8.465, "natural_abundance_percent": 4.6832, "tests_on_radicals": {"with s-like spin": {"all_electron_a_in_HSE06_MHz": -416, "VASP's_error_percent": {"HSE06": 1, "r²SCAN": -5, "PBEsol": 2}}, "with pure p spin": {"all_electron_a_in_HSE06_MHz": -145, "VASP's_error_percent": {"HSE06": 3, "r²SCAN": -15, "PBEsol": 8}}, "VASP's_error_in_b_in_HSE06_percent": -1}}, "¹³C": {"I": "1/2", "γ/2π_MHz/T": 10.708, "natural_abundance_percent": 1.07, "tests_on_radicals": {"with s-like spin": {"all_electron_a_in_HSE06_MHz": 288, "VASP's_error_percent": {"HSE06": 1, "r²SCAN": 9, "PBEsol": 5}}, "with pure p spin": {"all_electron_a_in_HSE06_MHz": 83.2, "VASP's_error_percent": {"HSE06": 5, "r²SCAN": 40, "PBEsol": 19}}, "VASP's_error_in_b_in_HSE06_percent": 3}}}, "about_the_shells": "No symmetry was imposed on the runs. The approximate point group has those of the crystal's operations that keep the nearby atoms within 0.07 Å (0.2 Å in a flexible network, if its bonds match), and the main spins and their couplings within 15%, in HSE06 or on a mesh if one was run. Spins and tensors are averaged over it, since the supercell and its k-point often have less symmetry than the defect. Where they split like nuclei by more than that, the group found is too low. A shell is the nuclei of one element that lie about as far from the defect's middle and whose principal values match within about 5% of the largest, by symmetry or by chance. Its values are their mean, and its place, neighbours and axis are those of one of them. Only the defect's own atoms, those with the most spin and the most strongly coupled are given, and none that lies nearly as close to the defect's image in the next cell. The values are for one frozen structure, whose spin can be gathered on fewer atoms than ESR finds. A real centre that hops or tunnels between like distortions shows their average, and one on another of the host's sites may differ.", "approximate_point_group": "C1", "shells": [{"nucleus": "¹⁷O", "count": 1, "role": "the defect's own", "place_Å": "-0.15 0.97 -0.44", "from_the_nearest_atom_with_the_most_spin_Å": 2.45, "neighbours": "2 Si at 1.76 Å and 1 Ga at 2.15 Å", "spin_on_each_atom": {"HSE06": 0.099, "DD-PBE0": 0.096, "r²SCAN": 0.098, "PBEsol": 0.09, "PBEsol on the mesh": 0.088}, "spin_in_its_sphere_in_HSE06": {"s": 0.025, "p": 0.034}, "isotropic_a_MHz": {"HSE06": -243, "DD-PBE0": -241, "r²SCAN": -241, "PBEsol": -235, "PBEsol on the mesh": -224}, "core's_part_of_a_in_HSE06_MHz": 1.15, "axial_b_MHz": {"HSE06": -7.45, "DD-PBE0": -7.0, "r²SCAN": -7.53, "PBEsol": -5.9, "PBEsol on the mesh": -5.98}, "principal_values_in_HSE06_MHz": [-258, -236, -236], "axis_of_b_in_HSE06": "0.82 0.24 0.52", "quadrupole_coupling_eQVzz/h_MHz": {"HSE06": -4.01, "DD-PBE0": -3.89, "r²SCAN": -3.9, "PBEsol": -3.52, "PBEsol on the mesh": -3.49}, "η_in_HSE06": 0.93}, {"nucleus": "⁶⁹Ga", "count": 1, "role": "the defect's own", "place_Å": "0.15 -0.97 0.44", "from_the_nearest_atom_with_the_most_spin_Å": 3.37, "neighbours": "3 C at 1.96 Å and 1 O at 2.15 Å", "spin_on_each_atom": {"HSE06": 0.036, "DD-PBE0": 0.037, "r²SCAN": 0.034, "PBEsol": 0.04, "PBEsol on the mesh": 0.035}, "spin_in_its_sphere_in_HSE06": {"s": 0.002, "p": 0.016, "d": 0.001}, "isotropic_a_MHz": {"PBEsol": 39.5, "PBEsol on the mesh": 26.9}, "axial_b_MHz": {"HSE06": 9.3, "DD-PBE0": 10.1, "r²SCAN": 9.24, "PBEsol": 11.7, "PBEsol on the mesh": 10.3}, "principal_values_in_HSE06_MHz": [44.3, 17.3, 15.5], "axis_of_b_in_HSE06": "0.12 0.97 -0.20", "quadrupole_coupling_eQVzz/h_MHz": {"HSE06": 84.6, "DD-PBE0": 83.6, "r²SCAN": 84.1, "PBEsol": 81.0, "PBEsol on the mesh": 81.1}, "η_in_HSE06": 0.02}, {"nucleus": "²⁹Si", "count": 1, "role": "the one with the most spin in HSE06", "place_Å": "1.91 1.90 0.51", "neighbours": "3 C at 1.85 Å", "spin_on_each_atom": {"HSE06": 0.376, "DD-PBE0": 0.355, "r²SCAN": 0.387, "PBEsol": 0.292, "PBEsol on the mesh": 0.296}, "spin_in_its_sphere_in_HSE06": {"s": 0.028, "p": 0.17, "d": -0.001}, "isotropic_a_MHz": {"HSE06": -232, "DD-PBE0": -205, "r²SCAN": -283, "PBEsol": -151, "PBEsol on the mesh": -168}, "axial_b_MHz": {"HSE06": -55.7, "DD-PBE0": -53.0, "r²SCAN": -56.7, "PBEsol": -44.5, "PBEsol on the mesh": -44.8}, "principal_values_in_HSE06_MHz": [-343, -176, -176], "axis_of_b_in_HSE06": "0.82 0.50 0.30"}, {"nucleus": "²⁹Si", "count": 1, "place_Å": "0.16 0.91 2.94", "from_the_nearest_atom_with_the_most_spin_Å": 3.15, "neighbours": "4 C at 1.84 to 1.89 Å", "spin_on_each_atom": {"HSE06": 0.018, "DD-PBE0": 0.017, "r²SCAN": 0.018, "PBEsol": 0.017, "PBEsol on the mesh": 0.017}, "spin_in_its_sphere_in_HSE06": {"s": 0.008, "p": 0.005, "d": 0.001}, "isotropic_a_MHz": {"HSE06": -79.2, "DD-PBE0": -78.6, "r²SCAN": -78.8, "PBEsol": -75.0, "PBEsol on the mesh": -83.8}, "axial_b_MHz": {"HSE06": -1.62, "DD-PBE0": -1.53, "r²SCAN": -1.58, "PBEsol": -1.32, "PBEsol on the mesh": -1.11}, "principal_values_in_HSE06_MHz": [-82.5, -77.8, -77.5], "axis_of_b_in_HSE06": "0.69 0.57 -0.44"}, {"nucleus": "²⁹Si", "count": 1, "place_Å": "4.79 1.80 0.41", "from_the_nearest_atom_with_the_most_spin_Å": 2.88, "neighbours": "4 C at 1.88 to 1.90 Å", "spin_on_each_atom": {"HSE06": 0.036, "DD-PBE0": 0.036, "r²SCAN": 0.035, "PBEsol": 0.034, "PBEsol on the mesh": 0.032}, "spin_in_its_sphere_in_HSE06": {"s": 0.006, "p": 0.004, "d": 0.008}, "isotropic_a_MHz": {"PBEsol": -50.3, "PBEsol on the mesh": -33.0}, "axial_b_MHz": {"HSE06": -2.04, "DD-PBE0": -1.9, "r²SCAN": -2.21, "PBEsol": -1.51, "PBEsol on the mesh": -1.47}, "principal_values_in_HSE06_MHz": [-56.0, -50.7, -49.1], "axis_of_b_in_HSE06": "0.28 0.74 0.61"}, {"nucleus": "²⁹Si", "count": 1, "place_Å": "3.24 4.47 0.41", "from_the_nearest_atom_with_the_most_spin_Å": 2.9, "neighbours": "4 C at 1.88 to 1.89 Å", "spin_on_each_atom": {"HSE06": 0.029, "DD-PBE0": 0.029, "r²SCAN": 0.028, "PBEsol": 0.027, "PBEsol on the mesh": 0.029}, "spin_in_its_sphere_in_HSE06": {"s": 0.003, "p": 0.002, "d": 0.007}, "isotropic_a_MHz": {"HSE06": -31.5, "DD-PBE0": -30.5, "r²SCAN": -32.7, "PBEsol": -28.3, "PBEsol on the mesh": -25.2}, "axial_b_MHz": {"HSE06": -1.28, "DD-PBE0": -1.17, "r²SCAN": -1.38, "PBEsol": -0.85, "PBEsol on the mesh": -1.06}, "principal_values_in_HSE06_MHz": [-34.1, -30.8, -29.8], "axis_of_b_in_HSE06": "0.86 -0.27 0.44"}, {"nucleus": "¹³C", "count": 1, "place_Å": "6.32 0.90 -0.22", "from_the_nearest_atom_with_the_most_spin_Å": 4.58, "neighbours": "4 Si at 1.88 to 1.89 Å", "spin_on_each_atom": {"HSE06": 0.017, "DD-PBE0": 0.017, "r²SCAN": 0.018, "PBEsol": 0.017, "PBEsol on the mesh": 0.017}, "spin_in_its_sphere_in_HSE06": {"s": 0.004, "p": 0.007}, "isotropic_a_MHz": {"HSE06": 29.9, "DD-PBE0": 30.1, "r²SCAN": 31.3, "PBEsol": 30.4, "PBEsol on the mesh": 28.9}, "core's_part_of_a_in_HSE06_MHz": -0.7, "axial_b_MHz": {"HSE06": 1.28, "DD-PBE0": 1.25, "r²SCAN": 1.28, "PBEsol": 1.16, "PBEsol on the mesh": 1.3}, "principal_values_in_HSE06_MHz": [32.4, 28.6, 28.5], "axis_of_b_in_HSE06": "0.94 -0.21 -0.27"}, {"nucleus": "¹³C", "count": 1, "place_Å": "3.23 6.24 -0.22", "from_the_nearest_atom_with_the_most_spin_Å": 4.6, "neighbours": "4 Si at 1.88 to 1.89 Å", "spin_on_each_atom": {"HSE06": 0.014, "DD-PBE0": 0.014, "r²SCAN": 0.015, "PBEsol": 0.014, "PBEsol on the mesh": 0.015}, "spin_in_its_sphere_in_HSE06": {"s": 0.004, "p": 0.006}, "isotropic_a_MHz": {"HSE06": 28.6, "DD-PBE0": 29.2, "r²SCAN": 30.2, "PBEsol": 30.3, "PBEsol on the mesh": 27.4}, "core's_part_of_a_in_HSE06_MHz": -0.5, "axial_b_MHz": {"HSE06": 1.1, "DD-PBE0": 1.09, "r²SCAN": 1.12, "PBEsol": 1.01, "PBEsol on the mesh": 1.12}, "principal_values_in_HSE06_MHz": [30.8, 27.6, 27.5], "axis_of_b_in_HSE06": "0.19 0.94 -0.28"}], "agreement_between_methods": {"about": "Each is against HSE06. The overlap is 1 − Σ|s − s′|/Σ(|s| + |s′|) over all atoms, and is 1 where their spins are the same. The counts and the mean are over the shells above that have a principal value of 5 MHz or more in HSE06, and the mean is of the changes' sizes, in the principal value whose axis lies nearest to that of HSE06's largest.", "DD-PBE0": {"overlap_of_the_atoms'_spins": 0.97, "shells_with_the_same_sign_of_a": "8 of 8", "same_strongest_shell": true, "mean_change_in_the_largest_principal_value_percent": 4}, "r²SCAN": {"overlap_of_the_atoms'_spins": 0.98, "shells_with_the_same_sign_of_a": "8 of 8", "same_strongest_shell": true, "mean_change_in_the_largest_principal_value_percent": 8}, "PBEsol": {"overlap_of_the_atoms'_spins": 0.9, "shells_with_the_same_sign_of_a": "8 of 8", "same_strongest_shell": false, "mean_change_in_the_largest_principal_value_percent": 13}}, "host_crystal": {"space_group": "P6_3mc", "primitive_cell_Å": ["3.0779 0.0000 0.0000", "-1.5390 2.6655 0.0000", "0.0000 0.0000 10.0772"], "supercell_matrix": [[0, 4, 0], [2, -1, -1], [-5, -2, 0]], "nearest_image_Å": 12.3}, "run_times": ["a rough start in PBEsol or PBEsol+U, an HSE06 relaxation, and the couplings in HSE06 and then in the three other methods, and in PBEsol on a mesh, in VASP (160 atoms): 4,777 s on 16 vCPUs (Intel Xeon)."]}